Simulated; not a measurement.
{"formula": "La4P3", "space_group": "I-43d", "property": "Bader charges", "method": {"name": "r²SCAN+rVV10, with Bader's analysis of the density", "program": "our DFT code", "known_error": "In our tests on over 100 crystals, our DFT code's and VASP's mean charges of an element differed by 0.01 e in the median, and by about 0.3 e at most, in perchlorates, where our DFT code's match a calculation with all the electrons."}, "notes": ["A Bader charge is not an oxidation state: in a salt it's usually smaller, and in an alloy it also counts how the atoms share the space.", "Our own script averages the atoms' charges, and gives any maximum of the density on a bond between two like atoms of a non-metal or metalloid to those atoms.", "Electrons between the atoms, as in an electride, count as an atom's unless the density has a maximum there."], "structure": {"cell": {"a": 8.982}, "sites": [["La", "16c", 0.067, 0.067, 0.067], ["P", "12a", 0.375, 0, 0.25]], "relaxed_in": "r²SCAN+rVV10", "starting_structure": "a calculated one, made by putting other elements into a structure from the Materials Project or the Crystallography Open Database and relaxing it with the learned potential PET-OMat"}, "values": {"mean_charges_e": {"La": 1.37, "P": -1.83}, "mean_basin_volumes_Å3": {"La": 23.2, "P": 29.5}}, "ground_state": {"method": "r²SCAN+rVV10", "program": "our DFT code", "energy_above_hull_meV_per_atom": 16, "magnetic_order": "none"}, "run_times": {"this_property": ["Our DFT code, r²SCAN+rVV10 single point with Bader charges (14 atoms, 7×7×7 k-mesh): 45 s on 4 vCPUs (AMD EPYC)."]}}